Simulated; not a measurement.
{"subject": "Diffusion of one Mo adatom on Mo(110) with Au in a quarter of its top layer", "series": ["Adatoms on Mo(110) with Au in a quarter of its top layer, in which the adatom changes", "Mo adatoms on Mo(110), with a solute in a quarter of its top layer, in which the solute changes"], "substrate": "The cell has Au₄Mo₆₀ and one adatom, in 10.89 × 10.89 Å at 109°, and is 22.2 Å high. It was cut from the bcc crystal (a = 3.143 Å in r²SCAN+rVV10), with close-packed rows along x, and its lowest 32 atoms are held. The added element's arrangement is a chosen model, p(2×2), and wasn't compared with others, such as mixed, clustered or misfitted ones. The clean slab was relaxed in each semilocal method, also from one random shake, which found nothing lower by over 0.02 eV. No other reconstruction was tried, whatever the real face does.", "method": {"r²SCAN+rVV10": "Plane-wave PAW in the DFT code, with a cutoff of 450 eV (the middle of a smooth one), 3 × 3 k-points centred on Γ, Gaussian smearing of 0.15 eV extrapolated to zero, and a dipole correction. Spin is collinear, with a free moment. Each site and saddle is converged to 0.03 eV/Å on DFT's own forces, and each saddle's DFT curvature along its path is negative or nearly zero, unless a doubt says otherwise. Forces had an SCF tolerance of 1e-6 eV an atom, which is looser than the default. Each energy had the default, and the program's search for lower electronic states.", "PBEsol": "Converged in the same way at its own lattice constant (-0.4%), with a cutoff of 420 eV. Its points began at r²SCAN+rVV10's, and it had no search of its own for other sites or paths.", "RPBE": "Converged in the same way at its own lattice constant (+1.0%), with a cutoff of 420 eV. r²SCAN+rVV10's points didn't give its barriers, so it had a search of its own, from those paths.", "search": "The learned potential PET-MAD-S v1.6.0 and then PET-OMat-S v1.0.0, corrected to this case's 35 r²SCAN+rVV10 points, proposed the structures. From 14 unlike places it found 2 sites and traced 5 paths between sites, and 5 exchanges with one surface atom, of which DFT followed the lowest if it came within about 0.6 eV of the hops. Every energy here is DFT's, but which sites a saddle joins, and the stability of each point in other directions, rest on that corrected potential.", "left_out": "The energies have no zero-point or thermal part, and no spin–orbit coupling. The cell is neutral, and the surface has no defects but those named."}, "known_errors": ["No measurement on a strained, capped, alloyed or partly covered metal was compared. Against 87 measured barriers on flat faces, mostly of metals, r²SCAN+rVV10's median error is 26% (0.08 eV), more often too high than too low, which misses our mark of 20%. Between cases that share an adatom or a substrate and differ by over 0.1 eV, it has the right order in 169 of 186 pairs, with a mean error of 47% of the mean difference. The measurements have errors too, and those of different laboratories sometimes differ severalfold. On the 67 that all three have, the median errors are 25% in r²SCAN+rVV10, 26% in PBEsol and 19% in RPBE.", "Against 26 measured adsorption energies of metal atoms, nearly all on metals, r²SCAN+rVV10's median error is 26% (0.53 eV; always guessing the measured median gives 15%), and it binds too strongly in 21. That misses our mark of 10%.", "A harder search from other starts, begun on another potential, was made for 24 random cases of this sort. It changed none of 31 barriers by over 0.03 eV, and 2 more had a value in only one of the searches. Rearranged structures are only met by chance, and it met one over 0.1 eV below the usual search's lowest in 1 of those cases. In one its lowest site was 1.6 eV (20%) higher.", "In 15 random cases on flat metals, two more layers with a finer k-mesh and more vacuum changed barriers by a mean of 0.01 eV (2% of their mean size) and at most 0.03 eV, and adsorption energies by a mean of 0.04 eV (1% or less of their mean size) and at most 0.14 eV. In 1 case the larger cell gave no barrier. In one more the two cells' lowest sites were unlike structures, 2.8 eV apart.", "In 11 random cases on flat metals, a wider cell changed barriers by a mean of 0.01 eV (3% of their mean size) and at most 0.07 eV, and adsorption energies by a mean of 0.04 eV (1% of their mean size) and at most 0.11 eV. In one more the two cells' lowest sites were unlike structures, 1.1 eV apart."], "meanings": "An adsorption energy is from the clean slab and the free atom, and is negative where the atom binds. A barrier for hopping is the highest saddle on the lowest route that was found from the adatom's lowest site to a copy of it, less that site's energy. A structure counts as rearranged, and not as a site, if an atom of the slab has left its place, or if the adatom lies over 2 Å below where it would touch the slab from above (by covalent radii). In an exchange the adatom takes a surface atom's place, and that atom becomes the adatom. Its barrier also counts from the lowest site.", "doubts": ["Some of these results are doubtful; see the notes after them."], "energies_eV": {"barrier for hopping, in the easiest direction": {"r²SCAN+rVV10": 1.406, "PBEsol": 1.419, "RPBE": 1.212}, "barrier for exchange with a surface atom": {"r²SCAN+rVV10": 0.957, "PBEsol": 0.947}, "adsorption energy": {"r²SCAN+rVV10": -4.84, "PBEsol": -5.948, "RPBE": -4.668}, "energy after an exchange, from the adatom's lowest site": {"r²SCAN+rVV10": -1.578}, "adsorption energy in the rearranged structure": {"r²SCAN+rVV10": -6.507}}, "not_found": ["The barrier for exchange with a surface atom isn't given in RPBE, as RPBE's lowest route misses r²SCAN+rVV10's saddle, though it converged that at 0.85 eV. That route's top lies 1.23 eV above the site."], "agreement_between_methods": ["The barrier for hopping spans 0.207 eV among these 3 methods, or 15% of their mean size.", "The adsorption energy spans 1.280 eV among these 3 methods, or 25% of their mean size.", "Of the easiest hop and exchange, exchange is lower in r²SCAN+rVV10 and PBEsol.", "They agree on the sign of each energy that more than one of them gives."], "rates_per_second": {"about": "At 25, 100, 250 and 400 °C, for crossing one copy of that saddle from the site that its barrier counts from, by transition-state theory with no tunnelling or recrossing. Every method takes r²SCAN+rVV10's prefactors, which treat the adatom alone, on a held slab, as a quantum harmonic oscillator. The prefactors haven't been checked against measurements, and an error of 0.1 eV in a barrier changes a rate 49-fold at 25 °C and 5.6-fold at 400 °C.", "hopping, in the easiest direction": {"prefactor": "2.7e12, 2.7e12, 2.6e12, 2.6e12 (from vibrations of 3.3, 3.6 and 7.2 THz at the site, and 4.9 and 6.6 THz across the saddle)", "r²SCAN+rVV10": "4.6e-12, 2.7e-7, 7.6e-2, 7.9e1", "PBEsol": "2.7e-12, 1.8e-7, 5.7e-2, 6.3e1", "RPBE": "8.7e-9, 1.1e-4, 5.6e0, 2.2e3", "fastest_over_slowest": "3.2e3, 6.2e2, 99, 35"}, "exchange with a surface atom": {"prefactor": "2.7e12, 2.7e12, 2.6e12, 2.6e12 (assumed to be that for hopping in the easiest direction, so these rates may be tenfold off or more)", "r²SCAN+rVV10": "1.8e-4, 3.2e-1, 1.6e3, 1.8e5", "PBEsol": "2.6e-4, 4.3e-1, 2.0e3, 2.1e5", "fastest_over_slowest": "1.5, 1.4, 1.2, 1.2"}}, "routes_in_r²SCAN+rVV10": {"barrier for hopping, in the easiest direction": "Routes of this height span the whole plane. On the corrected potential one of them has 2 moves, of 3.2 and 3.2 Å, and advances by (3.6, 5.1) Å.", "barrier for exchange with a surface atom": "On the corrected potential the Au atom that is pushed out ends 3.5 Å from where the adatom was."}, "sites_and_saddles_in_r²SCAN+rVV10": {"lowest site": {"place": "0.2 Å from a long bridge (the lattice's own site)", "nearest_neighbours_A": "2 Mo at 2.36, 1 Mo at 2.72", "height_over_the_clean_slab's_outermost_atom_A": 1.41, "most_displaced_atom_of_the_slab": "Au, by 0.24 Å", "adatom's_Bader_charge_e": 0.08, "adatom's_Hirshfeld_moment_muB": 0.0, "change_in_the_work_function_eV": -0.38, "atoms_around_the_adatom_A": "Mo 0.00 0.00 0.00; Mo 1.08 1.12 -1.77; Mo -0.70 -1.39 -1.77; Mo -1.70 1.20 -1.76; Au 2.03 -1.44 -1.18; Mo 0.21 -0.15 -3.92; Au 0.25 3.76 -1.45; Au -3.46 -1.49 -1.45"}, "saddle of the hop": {"energy_over_the_lowest_site_eV": 1.406, "nearest_neighbours_A": "1 Mo at 2.22", "height_over_the_clean_slab's_outermost_atom_A": 1.26, "most_displaced_atom_of_the_slab": "Au, by 0.93 Å, with its neighbours 1 Mo at 2.61, 1 Mo at 2.67, 1 Mo at 2.73, 1 Mo at 2.92, 1 Mo at 3.06 Å", "adatom's_Bader_charge_e": 0.2, "adatom's_Hirshfeld_moment_muB": 0.0, "change_in_the_work_function_eV": -0.36, "adatom's_rough_share_of_the_motion_along_the_path": 0.87, "atoms_around_the_adatom_A": "Mo 0.00 0.00 0.00; Mo 1.51 -0.04 -1.63; Au -2.18 -0.09 -1.34; Mo -0.44 -2.21 -1.54; Mo 0.50 2.49 -1.60; Mo -2.16 2.63 -1.62; Mo 2.25 -2.71 -1.59; Au 3.81 -0.50 -0.48; Mo -0.45 1.19 -3.70; Mo 0.44 -1.35 -3.78"}, "saddle of the exchange": {"energy_over_the_lowest_site_eV": 0.957, "nearest_neighbours_A": "1 Mo at 2.35, 2 Mo at 2.48, 1 Au at 2.59", "height_over_the_clean_slab's_outermost_atom_A": 1.02, "most_displaced_atom_of_the_slab": "Au, by 1.41 Å, with its neighbours 1 Mo at 2.59, 2 Mo at 2.67, 1 Mo at 2.71 Å", "adatom's_Bader_charge_e": 0.06, "adatom's_Hirshfeld_moment_muB": 0.0, "change_in_the_work_function_eV": -0.18, "adatom's_rough_share_of_the_motion_along_the_path": 0.33, "atoms_around_the_adatom_A": "Mo 0.00 0.00 0.00; Mo -1.07 -1.51 -1.45; Mo -1.61 1.32 -1.35; Mo 1.79 -1.08 -1.35; Au 1.50 2.12 0.00; Mo 0.04 0.05 -3.49; Mo 0.07 3.88 -1.41; Mo 3.64 1.36 -1.41; Mo -3.71 -1.28 -1.40; Mo 0.03 -3.93 -1.40"}, "end of the exchange": {"energy_over_the_lowest_site_eV": -1.578, "nearest_neighbours_A": "2 Mo at 2.60, 2 Mo at 2.65, 1 Au at 2.66, 1 Mo at 2.72, 1 Mo at 2.75, 2 Mo at 3.10", "height_over_the_clean_slab's_outermost_atom_A": -0.28, "most_displaced_atom_of_the_slab": "Au, by 2.41 Å, with its neighbours 1 Mo at 2.66, 1 Mo at 2.68, 1 Mo at 2.95, 1 Mo at 2.97 Å", "place": "in the place of the atom that it pushed out", "adatom's_Bader_charge_e": 0.09, "adatom's_Hirshfeld_moment_muB": 0.0, "change_in_the_work_function_eV": -0.14, "atoms_around_the_adatom_A": "Mo 0.00 0.00 0.00; Mo 0.85 -2.45 -0.09; Mo -2.60 -0.02 -0.09; Mo 2.65 0.09 -0.06; Mo -0.80 2.53 -0.06; Au 0.98 1.42 2.02; Mo -0.89 -1.25 -2.24; Mo 0.95 1.35 -2.21; Mo 1.82 -1.20 -2.20; Mo -1.74 1.31 -2.20; Mo -1.82 -2.57 -0.09; Mo 1.94 2.75 -0.11"}, "rearranged structure": {"energy_over_the_lowest_site_eV": -1.667, "nearest_neighbours_A": "1 Mo at 2.57, 1 Mo at 2.61, 1 Mo at 2.65, 1 Mo at 2.67, 1 Mo at 2.72, 1 Au at 2.81, 1 Mo at 3.00", "height_over_the_clean_slab's_outermost_atom_A": -0.34, "most_displaced_atom_of_the_slab": "Mo, by 2.79 Å, with its neighbours 1 Mo at 2.53, 1 Mo at 2.65, 1 Mo at 2.67, 1 Mo at 2.68, 1 Au at 2.69, 1 Mo at 2.72, 1 Au at 2.82, 1 Mo at 3.00 Å", "adatom's_Bader_charge_e": 0.07, "adatom's_Hirshfeld_moment_muB": 0.0, "change_in_the_work_function_eV": -0.15, "atoms_around_the_adatom_A": "Mo 0.00 0.00 0.00; Mo 0.73 -2.46 -0.03; Mo 2.61 0.06 0.07; Mo 0.83 1.32 -2.14; Mo -1.04 -1.21 -2.13; Mo -0.95 2.55 -0.06; Au -2.80 0.08 0.19; Mo 1.70 -1.22 -2.16; Mo 1.77 2.63 -0.04; Mo -1.88 1.36 -2.17; Mo -1.91 -2.61 -0.05"}}, "in_the_other_searches": {"RPBE": {"lowest site": {"place": "0.3 Å from a long bridge (the lattice's own site)", "nearest_neighbours_A": "2 Mo at 2.38, 1 Mo at 2.73", "size_of_the_adatom's_moment_muB": 0.0}, "saddle of the easiest hop": {"nearest_neighbours_A": "1 Mo at 2.30, 1 Mo at 2.45", "size_of_the_adatom's_moment_muB": 0.0}}}, "clean_surface": {"work_function_eV": {"r²SCAN+rVV10": 4.82, "PBEsol": 4.83, "RPBE": 4.59}, "top_layer's_d_band_centre_from_the_Fermi_level_eV": {"r²SCAN+rVV10": {"Au": -4.2, "Mo": -0.22}}}, "free_atom": {"moment_muB": {"r²SCAN+rVV10": 6.0, "PBEsol": 6.0, "RPBE": 6.0}}, "notes_on_the_results": {"doubts": ["RPBE converged on a lower saddle than the one given, which the search's last paths don't include, so it may have missed a lower route.", "The search met a structure in which the atom has gone beneath the surface, or displaced or reacted with its atoms, and which is 1.67 eV lower in r²SCAN+rVV10 and 1.66 eV lower in RPBE. So any barriers are those of a metastable adatom, and the barrier to that structure, which wasn't calculated, may be lower."]}, "run_times": ["r²SCAN+rVV10 relaxation of a bulk metal in the DFT code (1 atoms): 9 s on 8 vCPUs (AMD EPYC).", "r²SCAN+rVV10 relaxation of a clean slab (64 atoms): 414 s on 16 vCPUs (AMD EPYC).", "search for sites and paths on the learned potential PET-MAD-S v1.6.0 (65 atoms): 562 s on 8 vCPUs (AMD EPYC).", "r²SCAN+rVV10 single points that steer the search in the DFT code, 7 runs (65 atoms): 209 to 600 s each on 16 vCPUs (AMD EPYC, Intel Xeon).", "search for sites and paths on the learned potential PET-OMat-S v1.0.0, corrected to the DFT points so far, 6 runs (65 atoms): 236 to 605 s each on 8 vCPUs (AMD EPYC).", "r²SCAN+rVV10 points that settle a minimum, and its search for lower states, in the DFT code, 3 runs (65 atoms): 709 to 1,222 s each on 16 vCPUs (Intel Xeon).", "r²SCAN+rVV10 points that settle a saddle, and its search for lower states, in the DFT code, 3 runs (65 atoms): 688 to 3,475 s each on 16 vCPUs (AMD EPYC, Intel Xeon).", "r²SCAN+rVV10 single point of a clean slab, with the search for lower states, in the DFT code (64 atoms): 971 s on 16 vCPUs (Intel Xeon).", "r²SCAN+rVV10 states of a free atom in the DFT code (1 atoms): 25 s on 8 vCPUs (AMD EPYC).", "r²SCAN+rVV10 single points for the adatom's vibrations in the DFT code, 2 runs (65 atoms): 270 to 409 s each on 16 vCPUs (Intel Xeon).", "PBEsol relaxation of a bulk metal in the DFT code (1 atoms): 7 s on 8 vCPUs (AMD EPYC).", "PBEsol relaxation of a clean slab, 2 runs (64 atoms): 23 to 545 s each on 16 vCPUs (AMD EPYC, Intel Xeon).", "PBEsol single point of a clean slab, with the search for lower states, in the DFT code (64 atoms): 478 s on 16 vCPUs (Intel Xeon).", "PBEsol states of a free atom in the DFT code (1 atoms): 10 s on 8 vCPUs (AMD EPYC).", "PBEsol points that settle a minimum, and its search for lower states, in the DFT code (65 atoms): 367 s on 16 vCPUs (AMD EPYC).", "PBEsol points that settle a saddle, and its search for lower states, in the DFT code, 2 runs (65 atoms): 319 to 1,266 s each on 16 vCPUs (AMD EPYC, Intel Xeon).", "RPBE relaxation of a bulk metal in the DFT code (1 atoms): 7 s on 8 vCPUs (AMD EPYC).", "RPBE relaxation of a clean slab, 2 runs (64 atoms): 71 to 388 s each on 16 vCPUs (Intel Xeon).", "RPBE single point of a clean slab, with the search for lower states, in the DFT code (64 atoms): 458 s on 16 vCPUs (Intel Xeon).", "RPBE states of a free atom in the DFT code (1 atoms): 9 s on 8 vCPUs (AMD EPYC).", "RPBE points that settle a minimum, and its search for lower states, in the DFT code, 3 runs (65 atoms): 310 to 568 s each on 16 vCPUs (AMD EPYC, Intel Xeon).", "RPBE points that settle a saddle, and its search for lower states, in the DFT code, 3 runs (65 atoms): 301 to 1,480 s each on 16 vCPUs (AMD EPYC, Intel Xeon).", "RPBE single points that steer the search in the DFT code, 3 runs (65 atoms): 100 to 236 s each on 16 vCPUs (AMD EPYC, Intel Xeon)."]}